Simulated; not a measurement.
{"formula": "SnSe", "space_group": "Cmcm", "property": "Bader charges", "method": {"name": "r²SCAN+rVV10, with Bader's analysis of the density", "program": "our DFT code", "known_error": "In our tests on over 100 crystals, our DFT code's and VASP's mean charges of an element differed by 0.01 e in the median, and by about 0.3 e at most, in perchlorates, where our DFT code's match a calculation with all the electrons."}, "notes": ["A Bader charge is not an oxidation state: in a salt it's usually smaller, and in an alloy it also counts how the atoms share the space.", "Our own script averages the atoms' charges, and gives any maximum of the density on a bond between two like atoms of a non-metal or metalloid to those atoms.", "The values leave out spin–orbit coupling.", "The remaining notes are on the crystal's structure and ground state.", "A crystal with this formula and space group has been made, but this one began from another, predicted structure, and needn't have the same arrangement of atoms."], "caution": "The crystal's structure or ground state is in some doubt; see the notes after the results.", "structure": {"cell": {"a": 3.854, "b": 11.49, "c": 6.038}, "sites": [["Sn", "4c", 0, 0.1563, 0.25], ["Se", "4c", 0, 0.8217, 0.25]], "relaxed_in": "r²SCAN+rVV10", "starting_structure": "a calculated one from the Materials Project"}, "values": {"mean_charges_e": {"Sn": 0.87, "Se": -0.87}, "mean_basin_volumes_Å3": {"Sn": 31.3, "Se": 34.7}}, "ground_state": {"method": "r²SCAN+rVV10", "program": "our DFT code", "energy_above_hull_meV_per_atom": 128, "magnetic_order": "none"}, "notes_on_the_results": {"notes": ["The remaining notes are on the crystal's structure and ground state.", "The crystal lies 128 meV per atom above another structure of this formula, one from the Materials Project in space group Pnma.", "In r²SCAN+rVV10, a gap as narrow as this crystal's is often half the real one, or less."]}, "run_times": {"this_property": ["Our DFT code, r²SCAN+rVV10 single point with Bader charges (4 atoms, 288 k-points): 18 s on 4 vCPUs (Intel Xeon)."]}}